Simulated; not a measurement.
{"material": "amorphous Zn₇₀Sn₁₈In₁₂ oxide", "nominal_atomic_percent": {"In": 5.36, "O": 55.36, "Sn": 8.04, "Zn": 31.25}, "how_its_cells_were_made": "The learned potential PET-MAD-S 1.6 cooled 6 melts of about 103 atoms (starting temperature 2300 to 3200 K) at 52 to 630 K/ps, with its pressure corrected to DFT's, to 45% of their starting temperature, and then to 300 K in a few ps. VASP, in r²SCAN+rVV10 without spin, then relaxed each glass's atoms and volume at 0 K. Springs kept the hot anions from pairing. So fast a quench leaves more disorder than a real glass has, and the composition may really crystallise or unmix.", "cell": "Number 1 of 6. One cell's values scatter about the glass's.", "atoms_in_the_cell": {"In": 6, "O": 57, "Sn": 8, "Zn": 32}, "structure": {"method": "A learned potential's quench, last relaxed in r²SCAN+rVV10 by our DFT code.", "cubic_cell_side_angstrom": 10.871, "positions_angstrom": {"In": [[1.72, 9.05, 1.12], [9.18, 6.8, 0.88], [5.66, 10.55, 8.16], [10.28, 3.48, 2.19], [1.83, 3.69, 4.58], [2.25, 4.87, 7.57]], "O": [[9.58, 0.99, 1.8], [2.0, 9.31, 5.82], [2.52, 7.73, 10.53], [7.63, 8.69, 4.43], [6.36, 1.11, 1.15], [4.87, 6.46, 9.81], [6.65, 3.51, 6.91], [0.62, 4.46, 6.24], [1.03, 4.72, 9.38], [2.49, 8.34, 2.92], [10.19, 10.73, 6.04], [2.44, 4.9, 0.74], [0.03, 7.18, 4.83], [1.23, 1.64, 9.55], [8.42, 4.58, 4.9], [5.58, 4.6, 1.68], [1.28, 0.27, 3.15], [6.5, 3.7, 10.04], [8.74, 4.79, 8.3], [0.95, 2.37, 1.11], [9.91, 8.12, 7.28], [3.67, 2.4, 0.65], [7.1, 6.87, 7.18], [8.15, 0.93, 4.27], [10.26, 5.0, 0.61], [3.88, 0.65, 8.23], [0.4, 7.33, 1.56], [0.13, 10.07, 0.36], [7.19, 1.07, 8.58], [10.45, 7.2, 9.87], [1.59, 1.7, 6.44], [9.3, 2.55, 9.97], [7.35, 9.88, 6.94], [4.78, 8.26, 4.81], [9.69, 10.67, 9.18], [7.83, 6.33, 2.45], [2.87, 5.49, 3.67], [6.13, 2.99, 4.2], [10.67, 2.51, 4.29], [5.14, 0.23, 5.57], [5.59, 9.6, 10.1], [0.39, 4.83, 3.38], [3.33, 3.55, 8.76], [5.87, 5.71, 4.68], [3.19, 2.71, 3.33], [4.23, 0.22, 2.82], [7.69, 6.87, 10.16], [2.34, 6.86, 7.39], [4.58, 8.73, 7.67], [2.98, 10.64, 0.55], [8.28, 8.74, 1.21], [9.01, 2.21, 7.01], [10.19, 9.54, 3.62], [1.55, 9.69, 8.55], [3.42, 3.8, 6.07], [8.23, 3.4, 2.3], [5.35, 8.54, 1.74]], "Sn": [[6.99, 4.69, 3.22], [2.23, 3.25, 10.38], [7.66, 3.0, 8.64], [10.22, 0.63, 4.03], [10.48, 1.09, 10.67], [2.62, 1.25, 2.02], [8.78, 0.24, 7.5], [1.11, 6.2, 10.84]], "Zn": [[3.29, 2.17, 7.31], [7.05, 8.11, 2.67], [9.67, 9.84, 1.77], [10.7, 8.98, 9.12], [4.22, 9.21, 3.22], [7.83, 2.64, 5.33], [10.02, 4.32, 9.65], [4.1, 6.59, 4.39], [0.86, 7.68, 6.54], [5.24, 4.04, 5.68], [5.63, 7.22, 8.29], [4.48, 7.8, 0.19], [5.64, 2.76, 0.59], [10.18, 5.37, 4.95], [8.85, 6.89, 8.45], [10.8, 2.64, 6.5], [1.3, 9.36, 4.07], [2.9, 8.27, 8.57], [3.7, 4.43, 2.19], [6.88, 10.42, 5.06], [4.82, 1.54, 4.14], [9.44, 8.56, 5.3], [3.9, 9.59, 6.01], [7.11, 8.68, 10.59], [7.7, 5.16, 6.6], [7.71, 1.52, 2.34], [1.23, 6.62, 3.24], [2.58, 0.18, 9.54], [6.27, 5.47, 10.68], [5.13, 10.58, 0.93], [1.23, 10.76, 6.9], [6.5, 7.55, 5.5]]}}, "density": {"method": "The volume that VASP's r²SCAN+rVV10 gave after the learned potential's quench.", "known_error": "It was 4% from the measured density (root mean square) in 45 oxide glasses and dense films.", "g_per_cm3": 6.0}, "thermal_conductivity": {"method": "Calculated by the harmonic theory of Allen and Feldman, in r²SCAN+rVV10 without spin, by our plane-wave PAW DFT code. That relaxed the cell's atoms again at its volume, to 0.003 eV/Å, and found its force constants by perturbation theory, at 500 eV and Γ. They were interpolated to 4×4×4 wavevectors, with the long-ranged forces of the Born charges. A mode's diffusivity sums its couplings to the others by the heat flux, and we gave that sum's delta function a Gaussian's standard deviation of 0.92 meV, which is four spacings of the lower half of the modes. The modes have Bose–Einstein statistics, and the structure is frozen at every temperature. Anharmonicity, the long free paths of sound waves, any electrons' heat and a film's interfaces are left out.", "known_error": "It usually reads low, and it failed its check on films. For about 55 bulk oxide glasses at room temperature, it gave a median 0.8 of the measured value, and 0.65 to 1.1 for eight in ten. About a quarter of those were measured as diffusivities, which we multiplied by our own heat capacities. For 19 oxide and nitride films the median was 0.8 too, but that range was 0.5 to 1.6, and it predicted the changes between one laboratory's films no better than assuming none. In–Zn and In–Ga–Zn oxides read 0.45 to 0.75, and no oxide of Hf or Zr could be checked. Other temperatures are nearly unchecked, and the cold values can be much lower still, as Si₃N₄'s was at 100 K.", "at_300_k_w_per_m_k": 0.766, "along_x_y_and_z_at_300_k_w_per_m_k": [0.733, 0.815, 0.75], "by_temperature_w_per_m_k": {"100 K": 0.463, "150 K": 0.589, "200 K": 0.672, "250 K": 0.728, "300 K": 0.766, "400 K": 0.811, "500 K": 0.835, "600 K": 0.85}}, "dielectric_response": {"method": "Perturbation theory in r²SCAN+rVV10 by our DFT code, on a shifted 2×2×2 mesh, with the ions' part from the harmonic modes at Γ. One soft mode can dominate that part in a cell.", "known_error": "These weren't themselves checked against measurements. In 356 oxide cells both constants were a median 2% above those of a method in VASP, whose static constant erred by about 25% against measured oxides. That one was 1.6 to 1.8 times too high for five of nine films with much La or Zr, and only 0.4 to 0.6 of the four highest measured constants, those of Nb₂O₅, SrTa₂O₆, LaLuO₃ and a bismuth borate.", "electronic_dielectric_constant": 4.31, "static_dielectric_constant": 14.0, "mean_born_charges_e": {"In": 3.22, "O": -2.07, "Sn": 3.95, "Zn": 2.1}}, "notes_on_the_results": {"remarks": ["1 of the 6 melts showed Bragg peaks at first, and ended amorphous only when cooled again, faster."]}, "run_times": ["r²SCAN+rVV10 relaxation, perturbation theory with a field and Allen–Feldman sums in our DFT code (103 atoms): 779 s on 16 vCPUs (AMD EPYC)."]}